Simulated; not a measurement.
{"formula": "CsInGeCl6", "space_group": "P312", "property": "effective masses", "method": {"name": "r²SCAN+rVV10 without spin–orbit coupling or phonons, as the bare bands' conductivity masses, averaged over each edge's carriers at 300 K", "program": "The DFT code and BoltzTraP2 26.3.1", "known_error": "We have no test on bands as narrow as its holes', whose masses depend strongly on the functional, and whose real carriers often hop as small polarons, while in our tests the electrons' masses of 12 semiconductors were 8% off HSE06's."}, "notes": ["A carrier's mass is the harmonic mean over directions.", "The distance to the next band is the least at one k-point, among the states within 0.1 eV of the edge.", "A density-of-states mass gives the effective density of states at 300 K, and can lie under the conductivity mass where a band isn't parabolic.", "Coordinates of k are in the reciprocal axes of the conventional cell.", "The remaining notes are on the crystal's structure and ground state.", "The gap of a halide in r²SCAN+rVV10 is typically 25 to 35% too narrow, by our tests."], "structure": {"cell": {"a": 6.735, "c": 7.683}, "sites": [["Cs", "1a", 0, 0, 0], ["In", "1d", "1/3", "2/3", 0.5], ["Ge", "1f", "2/3", "1/3", 0.5], ["Cl", "6l", 0.0156, 0.376, 0.3078]], "relaxed_in": "r²SCAN+rVV10", "starting_structure": "a calculated one from the Alexandria database"}, "values": {"electron_mass_mₑ": 1.2, "electron_masses_by_direction_mₑ": {"in the ab plane": 1.3, "along c": 1.1}, "electron_density_of_states_mass_mₑ": 1.1, "effective_density_of_conduction_states_at_300_K_per_cm3": 3e+19, "conduction_bottom_at": "Γ", "distance_to_the_next_conduction_band_eV": 0.99, "hole_mass_mₑ": 31, "hole_masses_by_direction_mₑ": {"in the ab plane": 32, "along c": 29}, "hole_density_of_states_mass_mₑ": 26, "effective_density_of_valence_states_at_300_K_per_cm3": 3.4e+21, "valence_top_at": "near k = (0.22, 0.14, 0.47)", "distance_to_the_next_valence_band_eV": 1.32}, "ground_state": {"method": "r²SCAN+rVV10", "program": "dft", "energy_above_hull_meV_per_atom": 63, "magnetic_order": "none"}, "run_times": {"this_property": ["r²SCAN+rVV10 single point with band energies, 3 runs (9 atoms, 48 k-points): from 12 s (bands at 1 k-point) to 18 s (bands at 27 k-points) on 4 vCPUs (Intel Xeon), summing to 48 s.", "r²SCAN+rVV10 single point with band energies, 3 runs (9 atoms, 48 k-points): from 14 s (bands at 123 k-points) to 30 s (bands at 320 k-points) on 16 vCPUs, summing to 66 s.", "BoltzTraP2, band interpolation and Boltzmann transport (9 atoms, 2 bands, 143 irreducible k-points): 2 s on 4 vCPUs (AMD EPYC).", "Together these used 21 vCPU-minutes."]}}